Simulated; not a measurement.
{"formula": "BaIrSbO6", "space_group": "P312", "property": "Bader charges", "method": {"name": "r²SCAN, with Bader's analysis of the density", "program": "our DFT code", "known_error": "In our tests on over 100 crystals, our DFT code's and VASP's mean charges of an element differed by 0.01 e in the median, and by about 0.3 e at most, in perchlorates, where our DFT code's match a calculation with all the electrons."}, "notes": ["A Bader charge is not an oxidation state: in a salt it's usually smaller, and in an alloy it also counts how the atoms share the space.", "Our own script averages the atoms' charges, and gives any maximum of the density on a bond between two like atoms of a non-metal or metalloid to those atoms.", "The values leave out spin–orbit coupling.", "The remaining notes are on the crystal's structure and ground state.", "The ground state's two gaps alone don't show whether spin–orbit coupling has inverted the bands.", "With spin–orbit coupling a gap in r²SCAN is usually too narrow, unless the bands are inverted, so it needn't be nearer the real one than the gap without.", "The magnetic orders were compared without spin–orbit coupling, which is strong on Ir, and can change which is lowest.", "r²SCAN can choose the wrong magnetic order, or give one to a crystal that really has none."], "caution": "The crystal's structure or ground state is in some doubt; see the notes after the results.", "values": {"mean_charges_e": {"Ba": 1.72, "Ir": 2.06, "Sb": 2.98, "O": -1.13}, "mean_basin_volumes_Å3": {"Ba": 26.1, "Ir": 11.7, "Sb": 9.4, "O": 15.4}}, "structure": {"cell": {"a": 5.304, "c": 5.761}, "sites": [["Ba", "1a", 0, 0, 0], ["Ir", "1d", "1/3", "2/3", 0.5], ["Sb", "1f", "2/3", "1/3", 0.5], ["O", "6l", 0.0047, 0.3886, 0.3073]], "relaxed_in": "r²SCAN", "starting_structure": "a calculated one from the Alexandria database"}, "ground_state": {"method": "r²SCAN", "program": "our DFT code", "energy_above_hull_meV_per_atom": 39, "magnetic_order": "antiferromagnetic"}, "notes_on_the_results": {"notes": ["The remaining notes are on the crystal's structure and ground state.", "Without a U, the gap in r²SCAN of a compound with moments on an open d shell can be several times too narrow.", "By the formula's charges, its Ir has four 5d electrons, and in an octahedron spin–orbit coupling usually leaves such an ion with no moment (J = 0). So the real crystal may well have no moments on Ir, and no order of them. In our tests K₂OsBr₆ and Ba₂YIrO₆ kept their moments even with the coupling, though both are really non-magnetic (Warzanowski et al., doi:10.1103/PhysRevB.108.125120, 2023; and Hammerath et al., arXiv:1707.06027, 2017)."]}, "run_times": {"this_property": ["Our DFT code, r²SCAN single point with Bader charges (18 atoms, 196 k-points, spin-polarised): 33 s on 16 vCPUs (Intel Xeon)."]}}